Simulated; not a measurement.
{"formula": "SrLaMnSnO6", "space_group": "P1", "property": "surface energy and band edges", "of": {"face": "(1 0 0)", "terminations": ["O, with O at 0.09 Å and O at 0.75 Å beneath it as cut", "O, with O at 0.10 Å and O at 0.93 Å beneath it as cut"]}, "method": {"name": "r²SCAN+U (U = 1.7 eV on Mn) on a slab", "program": "dft"}, "notes": ["The slab's two sides differ, so its energy and stress are their means, and any pair of numbers is in the order of the terminations.", "With a U, the d or f electrons at a face may have several states, and no other was sought.", "The slab is bare and stoichiometric. A learned potential (PET-OMat) chose its cut.", "The values leave out spin–orbit coupling.", "The remaining notes are on the crystal's structure and ground state.", "In our tests on oxides, the gap in r²SCAN with a U missed measured ones by 0.5 eV on average, and was about as often too wide as too narrow.", "r²SCAN+U can choose the wrong magnetic order, or give one to a crystal that really has none.", "With a U, an order of the d orbitals can distort a crystal far more than it really does."], "caution": "Some of these results are doubtful; see the notes after them.", "values": {"mean_surface_energy_J_per_m2": null, "ionisation_energy_eV": null, "electron_affinity_eV": null}, "structure": {"cell": {"a": 5.713, "b": 5.761, "c": 7.825, "alpha": 89.38, "beta": 89.6, "gamma": 86.27}, "sites": [["Sr", "1a", 0, 0, 0], ["Sr", "1a", 0.4937, 0.5571, 0.5018], ["La", "1a", 0.007, 0.0736, 0.5006], ["La", "1a", 0.5118, 0.4932, 0.0029], ["Mn", "1a", 0.0031, 0.5335, 0.2507], ["Mn", "1a", 0.5003, 0.0294, 0.752], ["Sn", "1a", 0.5024, 0.0269, 0.2519], ["Sn", "1a", 0.9996, 0.536, 0.7509], ["O", "1a", 0.0853, 0.547, 0.0091], ["O", "1a", 0.1976, 0.8096, 0.7095], ["O", "1a", 0.2226, 0.8342, 0.2926], ["O", "1a", 0.2753, 0.3218, 0.289], ["O", "1a", 0.284, 0.2998, 0.7089], ["O", "1a", 0.4324, 0.0579, 0.9928], ["O", "1a", 0.5854, 0.0141, 0.5105], ["O", "1a", 0.7011, 0.7521, 0.7968], ["O", "1a", 0.7178, 0.7298, 0.2085], ["O", "1a", 0.7686, 0.2383, 0.2153], ["O", "1a", 0.7869, 0.2708, 0.7899], ["O", "1a", 0.9311, 0.5114, 0.4916]], "relaxed_in": "r²SCAN+U (U = 1.7 eV on Mn)", "starting_structure": "a calculated one from the Alexandria database", "slab": {"atoms": 120, "thickness_A": 17.1, "surface_cell": {"a": 7.82, "b": 11.52, "gamma": 89.4}}}, "ground_state": {"method": "r²SCAN+U", "program": "dft", "energy_above_hull_meV_per_atom": 33, "magnetic_order": "ferromagnetic"}, "notes_on_the_results": {"notes": ["As cut, the slab has an electric field inside, from a polar cut or from charge that passes between its sides, and it wasn't relaxed. Another termination of this face needn't have one. Such a field tilts a slab's levels, and makes its energy depend on its thickness. So its figures are unreliable, and none is given as a value.", "The cut breaks 6.7 La–O (2.46 to 2.60 Å), 6.7 Sr–O (2.50 to 2.81 Å), 4.4 Mn–O (1.95 to 2.24 Å) and 4.4 Sn–O (2.03 to 2.08 Å) bonds per nm², besides 6.7 Sr–O (3.20 to 3.24 Å) contacts, for the two new faces together.", "The remaining notes are on the crystal's structure and ground state.", "The crystal's relaxation began in space group Pc with 20 atoms in the primitive cell, and didn't keep that symmetry.", "The gap depends on the magnetic order: on the k-points of the final runs in r²SCAN+U, an order with opposed spins at +3.6 meV per Mn has a gap about 0.6 eV wider than the given order's."], "on_the_method": {"known_error": "None applies, since it gives no value."}}, "run_times": {"this_property": ["The learned potential PET-OMat, first guess at the structure, which DFT may not use (40 atoms): 12 s on 4 vCPUs (AMD EPYC).", "The learned potential PET-OMat, screening and relaxations of candidate slabs, 8 runs: from 9 s (at most 96 atoms) to 7.8 min (at most 200 atoms, 7 faces) on 16 vCPUs (AMD EPYC), summing to 24 min.", "r²SCAN+U single point, 19 runs (spin-polarised): from 63 s (40 atoms, 72 k-points) to 25 min (200 atoms, 9 k-points, cell with vacuum) on 16 vCPUs (AMD EPYC), summing to 2.1 h.", "r²SCAN+U single point, 5 runs (spin-polarised, cell with vacuum): from 12 min (120 atoms, 35 k-points) to 36 min (200 atoms, 25 k-points) on 32 vCPUs (AMD EPYC), summing to 95 min.", "r²SCAN+U relaxation in a fixed cell, 3 runs (spin-polarised): from 3.1 min (80 atoms, 6 k-points, cell with vacuum, 7 steps) to 7.2 min (120 atoms, 6 k-points, cell with vacuum, 7 steps) on 16 vCPUs (AMD EPYC), summing to 14 min.", "r²SCAN+U single point with band energies, 3 runs (spin-polarised): from 15 s (20 atoms, 36 k-points, bands at 1 k-point) to 9.2 min (120 atoms, 12 k-points, bands at 17 k-points, cell with vacuum) on 16 vCPUs (AMD EPYC), summing to 9.9 min.", "HSE06 single point with band energies (20 atoms, 36 k-points, bands at 1 k-point, spin-polarised): 58 s on 16 vCPUs (AMD EPYC).", "Together these used 97 vCPU-hours.", "These runs were for 8 cuts of its faces together."]}}